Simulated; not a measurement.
{"series": "The ions of Hf(MeCp)₂₋ₙ(NMe2)ₙ, in the gas", "what_changes": "the number of MeCp ligands that NMe2 replaces, n", "about": "These values are gathered from the members' own records, and the series may have further members that aren't given here. A pair of members is compared in the methods that have both. The methods disagree on it if two put it in opposite orders, each by more than any stated margin, and it's otherwise too close to tell if one is within that margin. Signs are counted likewise. A percentage is null where the mean size is within the margin. Agreement between methods doesn't show that they're right.", "quantities": [{"quantity": "the vertical ionisation energy, in eV", "methods_and_checks": ["Single points in PySCF, in a triple-zeta basis with diffuse functions (quadruple zeta for CCSD(T)), on ωB97X-D3(BJ) structures, with a shared spin–orbit shift and, unless the value is vertical, zero-point energy. A member may never have been made. The check that follows covers only the members that are marked as within it. On 24 measured vertical ionisation energies of transition metals' compounds (d⁰ and d¹⁰ halides and oxides, metallocenes and two carbonyls), ωB97M-V is off by a mean of 0.22 eV (2.3%), which passes the limit of 5% that was set beforehand, as do its trends."], "members": [{"member": "Hf(MeCp)2", "note": "The singlet of Hf(MeCp)2 lies too close to its triplet to be sure of its spin.", "ωB97M-V": 5.22, "PBE0-D3(BJ)": 5.32, "r²SCAN-D4": 5.41, "B2GP-PLYP-D3(BJ)": 5.29}, {"member": "Hf(MeCp)(NMe2)", "note": "The methods disagree on the spin of Hf(MeCp)(NMe2): the triplet is lower in r²SCAN-D4, by up to 0.02 eV. The relaxed Hf(MeCp)(NMe2) is taken as the singlet in every method. In ωB97M-V, Hf(MeCp)(NMe2) is a mixture of spins (⟨S²⟩ is 0.32, against 0.00 for a pure singlet), and no energy is corrected for that.", "ωB97M-V": 6.04, "PBE0-D3(BJ)": 5.94, "r²SCAN-D4": 6.05, "B2GP-PLYP-D3(BJ)": 5.87}, {"member": "Hf(NMe2)2", "ωB97M-V": 6.07, "PBE0-D3(BJ)": 5.8, "r²SCAN-D4": 5.65, "B2GP-PLYP-D3(BJ)": 5.89, "CCSD(T)": 6.1}], "agreement": {"margin": 0.05, "all methods": {"on_each_member's_sign": {"agree": 3, "disagree": 0}, "on_each_pair's_order": {"agree": 2, "disagree": 0, "too_close_to_tell": 1}}, "PBE0-D3(BJ) against ωB97M-V": {"on_each_member's_sign": {"agree": 3, "disagree": 0}, "on_each_pair's_order": {"agree": 2, "disagree": 0, "too_close_to_tell": 1}, "mean_difference": -0.09, "mean_absolute_difference_as_percent_of_the_mean_size": 2.7, "mean_absolute_difference_in_changes_between_members_as_percent_of_their_mean_size": 43.5}, "r²SCAN-D4 against ωB97M-V": {"on_each_member's_sign": {"agree": 3, "disagree": 0}, "on_each_pair's_order": {"agree": 2, "disagree": 0, "too_close_to_tell": 1}, "mean_difference": -0.0733, "mean_absolute_difference_as_percent_of_the_mean_size": 3.6, "mean_absolute_difference_in_changes_between_members_as_percent_of_their_mean_size": 71.8}, "B2GP-PLYP-D3(BJ) against ωB97M-V": {"on_each_member's_sign": {"agree": 3, "disagree": 0}, "on_each_pair's_order": {"agree": 2, "disagree": 0, "too_close_to_tell": 1}, "mean_difference": -0.0933, "mean_absolute_difference_as_percent_of_the_mean_size": 2.4, "mean_absolute_difference_in_changes_between_members_as_percent_of_their_mean_size": 29.4}}}, {"quantity": "the adiabatic ionisation energy, in eV", "methods_and_checks": ["Single points in PySCF, in a triple-zeta basis with diffuse functions (quadruple zeta for CCSD(T)), on ωB97X-D3(BJ) structures, with a shared spin–orbit shift and, unless the value is vertical, zero-point energy. A member may never have been made. Each ion has the lowest form that any start reached. Other isomers weren't searched for, and may lie lower. The check that follows covers only the members that are marked as within it. On 23 measured adiabatic ionisation energies of transition metals' compounds (small oxides, carbonyls, Cp compounds and three monofluorides), ωB97M-V is off by a mean of 0.22 eV (2.9%), which passes the limit of 5% that was set beforehand, as do its trends."], "members": [{"member": "Hf(MeCp)2", "note": "The singlet of Hf(MeCp)2 lies too close to its triplet to be sure of its spin.", "ωB97M-V": 5.05, "PBE0-D3(BJ)": 5.12, "r²SCAN-D4": 5.21, "B2GP-PLYP-D3(BJ)": 5.11}, {"member": "Hf(MeCp)(NMe2)", "note": "Hf(MeCp)(NMe2)⁺ has 1 new Hf–C contact at a bonding distance (2.58 Å) and 1 new Hf–H contact at a bonding distance (2.30 Å). So this value isn't comparable with an intact ion's. The methods disagree on the spin of Hf(MeCp)(NMe2): the triplet is lower in r²SCAN-D4, by up to 0.02 eV. The relaxed Hf(MeCp)(NMe2) is taken as the singlet in every method. In ωB97M-V, Hf(MeCp)(NMe2) is a mixture of spins (⟨S²⟩ is 0.32, against 0.00 for a pure singlet), and no energy is corrected for that.", "ωB97M-V": 5.46, "PBE0-D3(BJ)": 5.26, "r²SCAN-D4": 5.25, "B2GP-PLYP-D3(BJ)": 5.28}, {"member": "Hf(NMe2)2", "ωB97M-V": 5.87, "PBE0-D3(BJ)": 5.61, "r²SCAN-D4": 5.44, "B2GP-PLYP-D3(BJ)": 5.72, "CCSD(T)": 5.95}], "agreement": {"margin": 0.05, "all methods": {"on_each_member's_sign": {"agree": 3, "disagree": 0}, "on_each_pair's_order": {"agree": 2, "disagree": 0, "too_close_to_tell": 1}}, "PBE0-D3(BJ) against ωB97M-V": {"on_each_member's_sign": {"agree": 3, "disagree": 0}, "on_each_pair's_order": {"agree": 3, "disagree": 0}, "mean_difference": -0.13, "mean_absolute_difference_as_percent_of_the_mean_size": 3.2, "mean_absolute_difference_in_changes_between_members_as_percent_of_their_mean_size": 40.2}, "r²SCAN-D4 against ωB97M-V": {"on_each_member's_sign": {"agree": 3, "disagree": 0}, "on_each_pair's_order": {"agree": 2, "disagree": 0, "too_close_to_tell": 1}, "mean_difference": -0.16, "mean_absolute_difference_as_percent_of_the_mean_size": 4.9, "mean_absolute_difference_in_changes_between_members_as_percent_of_their_mean_size": 72.0}, "B2GP-PLYP-D3(BJ) against ωB97M-V": {"on_each_member's_sign": {"agree": 3, "disagree": 0}, "on_each_pair's_order": {"agree": 3, "disagree": 0}, "mean_difference": -0.09, "mean_absolute_difference_as_percent_of_the_mean_size": 2.4, "mean_absolute_difference_in_changes_between_members_as_percent_of_their_mean_size": 29.3}}}, {"quantity": "the adiabatic electron affinity, in eV", "methods_and_checks": ["Single points in PySCF, in a triple-zeta basis with diffuse functions (quadruple zeta for CCSD(T)), on ωB97X-D3(BJ) structures, with a shared spin–orbit shift and, unless the value is vertical, zero-point energy. A member may never have been made. Each ion has the lowest form that any start reached. Other isomers weren't searched for, and may lie lower. The check that follows covers only the members that are marked as within it. On 36 measured adiabatic electron affinities of transition metals' compounds (mostly oxides and carbonyls, with only two halides), ωB97M-V is off by a mean of 0.20 eV (9.8%), which passes the limit of 12% that was set beforehand, as do its trends."], "members": [{"member": "Hf(MeCp)2", "note": "Hf(MeCp)2⁻ holds its electron so weakly that more diffuse functions might bind it markedly more. The singlet of Hf(MeCp)2 lies too close to its triplet to be sure of its spin.", "ωB97M-V": 0.1, "PBE0-D3(BJ)": 0.3, "r²SCAN-D4": 0.37, "B2GP-PLYP-D3(BJ)": 0.21}, {"member": "Hf(MeCp)(NMe2)", "note": "The methods disagree on the spin of Hf(MeCp)(NMe2): the triplet is lower in r²SCAN-D4, by up to 0.02 eV. The relaxed Hf(MeCp)(NMe2) is taken as the singlet in every method. In ωB97M-V, Hf(MeCp)(NMe2) is a mixture of spins (⟨S²⟩ is 0.32, against 0.00 for a pure singlet), and no energy is corrected for that. Its own record has more doubts.", "ωB97M-V": 0.26, "PBE0-D3(BJ)": 0.32, "r²SCAN-D4": 0.37, "B2GP-PLYP-D3(BJ)": 0.33}, {"member": "Hf(NMe2)2", "note": "In ωB97M-V the anion lies above the neutral and a free electron, so it's at best metastable. Hf(NMe2)2⁻ holds its electron so weakly that more diffuse functions might bind it markedly more.", "ωB97M-V": -0.09, "PBE0-D3(BJ)": 0.09, "r²SCAN-D4": 0.25, "B2GP-PLYP-D3(BJ)": -0.06, "CCSD(T)": -0.06}], "agreement": {"margin": 0.05, "all methods": {"on_each_member's_sign": {"agree": 2, "disagree": 1}, "on_each_pair's_order": {"agree": 2, "disagree": 0, "too_close_to_tell": 1}}, "PBE0-D3(BJ) against ωB97M-V": {"on_each_member's_sign": {"agree": 2, "disagree": 1}, "on_each_pair's_order": {"agree": 2, "disagree": 0, "too_close_to_tell": 1}, "mean_difference": 0.147, "mean_absolute_difference_as_percent_of_the_mean_size": 97.8, "mean_absolute_difference_in_changes_between_members_as_percent_of_their_mean_size": 40.0}, "r²SCAN-D4 against ωB97M-V": {"on_each_member's_sign": {"agree": 2, "disagree": 1}, "on_each_pair's_order": {"agree": 2, "disagree": 0, "too_close_to_tell": 1}, "mean_difference": 0.24, "mean_absolute_difference_as_percent_of_the_mean_size": 160.0, "mean_absolute_difference_in_changes_between_members_as_percent_of_their_mean_size": 65.7}, "B2GP-PLYP-D3(BJ) against ωB97M-V": {"on_each_member's_sign": {"agree": 3, "disagree": 0}, "on_each_pair's_order": {"agree": 3, "disagree": 0}, "mean_difference": 0.07, "mean_absolute_difference_as_percent_of_the_mean_size": 46.7, "mean_absolute_difference_in_changes_between_members_as_percent_of_their_mean_size": 22.9}}}, {"quantity": "the peak of the total cross section for ionisation by electrons, in Å²", "methods_and_checks": ["The binary-encounter-Bethe (BEB) model, on PySCF's Hartree–Fock orbitals with its threshold moved to DFT's ionisation energy, or on G₀W₀'s levels from ωB97X-D3(BJ). Both have core potentials beyond Ne. On 1 measured peak cross section of a transition metal's compound, BEB on Hartree–Fock's levels is off by 0.30 Å² (2.0%), but that is too few to judge."], "members": [{"member": "Hf(MeCp)2", "note": "The singlet of Hf(MeCp)2 lies too close to its triplet to be sure of its spin.", "BEB on Hartree–Fock's levels": 32.6, "BEB on G₀W₀'s levels": 37.5}, {"member": "Hf(MeCp)(NMe2)", "note": "The methods disagree on the spin of Hf(MeCp)(NMe2): the triplet is lower in r²SCAN-D4, by up to 0.02 eV. The relaxed Hf(MeCp)(NMe2) is taken as the singlet in every method. In ωB97M-V, Hf(MeCp)(NMe2) is a mixture of spins (⟨S²⟩ is 0.32, against 0.00 for a pure singlet), and no energy is corrected for that.", "BEB on Hartree–Fock's levels": 27.1, "BEB on G₀W₀'s levels": 30.7}, {"member": "Hf(NMe2)2", "BEB on Hartree–Fock's levels": 21.1, "BEB on G₀W₀'s levels": 24.0}], "agreement": {"BEB on G₀W₀'s levels against BEB on Hartree–Fock's levels": {"on_each_member's_sign": {"agree": 3, "disagree": 0}, "on_each_pair's_order": {"agree": 3, "disagree": 0}, "mean_difference": 3.8, "mean_absolute_difference_as_percent_of_the_mean_size": 14.1, "mean_absolute_difference_in_changes_between_members_as_percent_of_their_mean_size": 17.4}}}, {"quantity": "the mean static electronic polarisability, in Å³", "methods_and_checks": ["ωB97M-V without its VV10 term, in PySCF, with all electrons in x2c-TZVPPall and diffuse functions. The polarisability is the electronic part alone, from the dipole in small static fields. The check that follows covers only the members that are marked as within it. On 16 measured polarisabilities (of hydrides, halides, three metallocenes and OsO4), ωB97M-V is off by a mean of 0.31 Å³ (3.6%), which passes the limit of 6% that was set beforehand, as do its trends."], "members": [{"member": "Hf(MeCp)2", "note": "The singlet of Hf(MeCp)2 lies too close to its triplet to be sure of its spin.", "ωB97M-V": 27.5}, {"member": "Hf(MeCp)(NMe2)", "note": "The methods disagree on the spin of Hf(MeCp)(NMe2): the triplet is lower in r²SCAN-D4, by up to 0.02 eV. The relaxed Hf(MeCp)(NMe2) is taken as the singlet in every method. In ωB97M-V, Hf(MeCp)(NMe2) is a mixture of spins (⟨S²⟩ is 0.32, against 0.00 for a pure singlet), and no energy is corrected for that.", "ωB97M-V": 24.0}, {"member": "Hf(NMe2)2", "ωB97M-V": 22.2}]}]}